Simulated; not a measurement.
{"material": "amorphous Si₇₇Zn₂₃ oxide", "nominal_atomic_percent": {"O": 63.9, "Si": 27.8, "Zn": 8.3}, "how_its_cells_were_made": "The learned potential PET-MAD-S 1.6 cooled 6 melts of about 101 atoms (starting temperature 3800 to 4300 K) at 83 to 96 K/ps, with its pressure corrected to DFT's, to 45% of their starting temperature, and then to 300 K in a few ps. VASP, in r²SCAN+rVV10 without spin, then relaxed each glass's atoms and volume at 0 K. Springs kept the hot anions from pairing. So fast a quench leaves more disorder than a real glass has, and the composition may really crystallise or unmix.", "cell": "Number 5 of 6. One cell's values scatter about the glass's.", "atoms_in_the_cell": {"O": 65, "Si": 28, "Zn": 9}, "structure": {"method": "A learned potential's quench, last relaxed in r²SCAN+rVV10 by our DFT code.", "cubic_cell_side_angstrom": 11.546, "positions_angstrom": {"O": [[4.84, 2.12, 5.22], [10.26, 3.06, 1.96], [0.23, 3.23, 6.76], [7.82, 8.97, 10.6], [4.01, 4.78, 9.89], [10.64, 10.92, 7.5], [11.48, 7.95, 5.77], [8.72, 6.82, 9.29], [10.09, 8.37, 3.56], [8.48, 6.28, 2.6], [8.01, 7.34, 4.87], [2.56, 3.37, 5.46], [3.02, 0.02, 9.29], [8.47, 3.71, 0.07], [5.76, 3.74, 0.08], [4.98, 3.86, 7.55], [5.91, 8.8, 3.93], [0.43, 9.31, 1.13], [11.45, 10.93, 10.72], [3.5, 8.11, 3.02], [2.32, 4.24, 7.92], [7.11, 9.46, 6.13], [9.5, 10.18, 0.72], [1.08, 5.54, 5.87], [10.08, 1.67, 11.4], [0.11, 1.45, 9.31], [6.19, 7.08, 8.63], [7.33, 0.15, 4.65], [2.88, 7.88, 5.42], [9.25, 0.14, 9.51], [5.73, 7.24, 6.12], [3.7, 2.32, 10.65], [11.44, 3.1, 4.19], [10.31, 5.93, 7.03], [5.47, 11.5, 6.46], [8.02, 11.54, 7.25], [7.24, 5.99, 0.32], [10.34, 1.27, 5.77], [10.9, 10.44, 4.96], [2.3, 5.34, 3.09], [3.67, 3.08, 3.08], [10.33, 6.0, 4.47], [9.47, 3.97, 8.55], [5.36, 0.33, 2.52], [8.01, 1.71, 1.64], [7.04, 4.77, 9.65], [5.76, 6.93, 2.21], [9.36, 3.71, 5.87], [4.62, 0.0, 11.43], [5.29, 0.96, 8.94], [6.99, 10.86, 0.75], [3.95, 6.25, 7.68], [4.42, 8.93, 7.94], [1.31, 3.14, 1.94], [10.42, 8.48, 10.5], [0.19, 0.88, 2.74], [3.36, 10.45, 4.37], [1.23, 0.3, 6.48], [7.72, 8.43, 1.54], [8.95, 9.25, 8.35], [3.29, 4.33, 0.79], [4.66, 4.84, 4.84], [4.99, 9.44, 1.45], [7.7, 5.38, 7.23], [1.18, 9.17, 3.75]], "Si": [[11.3, 8.95, 4.51], [10.68, 2.8, 5.54], [9.01, 8.36, 9.68], [2.78, 8.99, 4.27], [7.4, 6.05, 8.77], [1.6, 4.11, 6.47], [10.58, 0.66, 10.28], [3.98, 3.36, 4.63], [2.62, 4.04, 2.24], [9.24, 4.71, 7.16], [7.14, 4.5, 11.24], [4.2, 3.78, 11.16], [10.9, 9.64, 0.03], [4.16, 0.86, 10.12], [9.16, 2.5, 0.92], [6.7, 8.22, 5.21], [5.42, 10.99, 1.17], [5.04, 8.34, 2.62], [9.23, 7.01, 3.83], [3.84, 4.75, 8.3], [0.05, 2.47, 2.67], [11.23, 6.36, 5.78], [9.16, 10.84, 8.13], [8.0, 9.64, 0.52], [4.97, 7.52, 7.62], [7.29, 6.87, 1.65], [7.0, 11.08, 6.06], [11.26, 11.51, 6.12]], "Zn": [[1.48, 0.39, 8.33], [5.88, 5.13, 6.24], [4.62, 0.29, 4.4], [0.63, 10.73, 2.3], [3.14, 6.3, 4.42], [5.19, 1.9, 7.19], [4.59, 10.74, 8.07], [7.26, 0.81, 2.96], [10.96, 3.0, 8.69]]}}, "density": {"method": "The volume that VASP's r²SCAN+rVV10 gave after the learned potential's quench.", "known_error": "It was 4% from the measured density (root mean square) in 45 oxide glasses and dense films.", "g_per_cm3": 2.61}, "thermal_conductivity": {"method": "Calculated by the harmonic theory of Allen and Feldman, in r²SCAN+rVV10 without spin, by our plane-wave PAW DFT code. That relaxed the cell's atoms again at its volume, to 0.003 eV/Å, and found its force constants by perturbation theory, at 500 eV and Γ. They were interpolated to 4×4×4 wavevectors, with the long-ranged forces of the Born charges. A mode's diffusivity sums its couplings to the others by the heat flux, and we gave that sum's delta function a Gaussian's standard deviation of 1.4 meV, which is four spacings of the lower half of the modes. The modes have Bose–Einstein statistics, and the structure is frozen at every temperature. Anharmonicity, the long free paths of sound waves, any electrons' heat and a film's interfaces are left out.", "known_error": "It usually reads low, and it failed its check on films. For about 55 bulk oxide glasses at room temperature, it gave a median 0.8 of the measured value, and 0.65 to 1.1 for eight in ten. About a quarter of those were measured as diffusivities, which we multiplied by our own heat capacities. For 19 oxide and nitride films the median was 0.8 too, but that range was 0.5 to 1.6, and it predicted the changes between one laboratory's films no better than assuming none. In–Zn and In–Ga–Zn oxides read 0.45 to 0.75, and no oxide of Hf or Zr could be checked. Other temperatures are nearly unchecked, and the cold values can be much lower still, as Si₃N₄'s was at 100 K.", "cautions": ["Some of these results are doubtful; see the notes after them."], "at_300_k_w_per_m_k": 0.733, "along_x_y_and_z_at_300_k_w_per_m_k": [0.619, 0.774, 0.805], "by_temperature_w_per_m_k": {"100 K": 0.388, "150 K": 0.521, "200 K": 0.614, "250 K": 0.682, "300 K": 0.733, "400 K": 0.804, "500 K": 0.849, "600 K": 0.879}, "notes_on_the_results": {"cautions": ["In this cell, some interpolated modes away from Γ are imaginary, and are left out."]}}, "dielectric_response": {"method": "Perturbation theory in r²SCAN+rVV10 by our DFT code, on a shifted 2×2×2 mesh, with the ions' part from the harmonic modes at Γ. One soft mode can dominate that part in a cell.", "known_error": "These weren't themselves checked against measurements. In 356 oxide cells both constants were a median 2% above those of a method in VASP, whose static constant erred by about 25% against measured oxides. That one was 1.6 to 1.8 times too high for five of nine films with much La or Zr, and only 0.4 to 0.6 of the four highest measured constants, those of Nb₂O₅, SrTa₂O₆, LaLuO₃ and a bismuth borate.", "electronic_dielectric_constant": 2.29, "static_dielectric_constant": 4.85, "mean_born_charges_e": {"O": -1.63, "Si": 3.16, "Zn": 1.91}}, "run_times": ["r²SCAN+rVV10 relaxation, perturbation theory with a field and Allen–Feldman sums in our DFT code (102 atoms): 557 s on 16 vCPUs (AMD EPYC)."]}